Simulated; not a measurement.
{"formula": "Hf2Ni6Ge", "space_group": "P-3m1", "property": "optical response and colour of a metal", "method": {"name": "r²SCAN", "program": "dft", "known_error": "In our tests on 21 metals, its reflectance near 633 nm missed the measured one by 4 percentage points in the median, but by 19 to 28 in copper, TiN and AuAl₂, and in an earlier test by 38 in VN."}, "notes": ["The spectrum is that of independent particles, without local fields or spin–orbit coupling. The free electrons' damping isn't calculated, but taken as 0.1 eV. The transitions between bands are smeared by 0.1 eV, and their lifetimes, which would smooth peaks and dips, are left out.", "A reflectance is a flat surface's at normal incidence, and the colour is that of its mirror reflection in daylight. They and ε are means over polarisations. The film is free-standing and has that mean ε, and the sunlight is AM1.5G. The sphere is far smaller than the wavelength, and a value for a range is a mean over photon energy.", "The lowest plasmon is taken as the first energy at which ε₁ rises through zero with an ε₂ under 2, or under 5 if that zero is sharp. The strongest peak of energy loss can lie far higher. Over 8 eV ε₁ often grazes zero, so the plasmon can be many eV wide, and another zero could have counted. Its energy hasn't been tested against measurement."], "structure": {"cell": {"a": 5.031, "c": 5.364}, "sites": [["Hf", "2d", "1/3", "2/3", 0.1621], ["Ni", "6i", 0.1758, 0.8242, 0.6731], ["Ge", "1a", 0, 0, 0]], "relaxed_in": "r²SCAN", "starting_structure": "a calculated one from the Alexandria database"}, "values": {"unscreened_plasma_energy_of_free_electrons_eV": 3.24, "least_unscreened_plasma_energy_over_polarisations_eV": 2.85, "polarisation_of_plasmon_and_onset": "along c", "lowest_plasmon_eV": 15.19, "interband_onset_eV": null, "reflectance_percent": {"450 nm": 55, "550 nm": 60, "633 nm": 61, "650 nm": 62}, "permittivity_at_633_nm": {"ε1": -4.0, "ε2": 25}, "interband_ε2": {"0.5 eV": 87, "0.75 eV": 49, "1 eV": 43, "1.25 eV": 33, "1.5 eV": 32, "2 eV": 25, "3 eV": 13, "5 eV": 8.3}, "plasmonic_quality_−ε1/ε2_at_633_nm": 0.16, "colour_CIELAB": {"L*": 82, "a*": -2, "b*": 5, "C*": 5}, "sunlight_absorbed_by_an_opaque_piece_percent": 38, "daylight_through_a_10_nm_film_percent": 19, "width_of_hyperbolic_range_eV": 0.0, "absorption_of_a_small_sphere_in_water_um2_per_um3": {"400 to 700 nm": 16, "700 to 1350 nm": 4.1}, "mean_interband_ε2_from_800_to_2500_nm": 45}, "ground_state": {"method": "r²SCAN", "program": "dft", "energy_above_hull_meV_per_atom": 96, "magnetic_order": "none"}, "notes_on_the_results": {"notes": ["The free electrons' plasma energy is 3.24 eV (2.9 across c and 3.9 along c). The plasmon is given for light polarised along c, where the crystal conducts best. That polarisation's ε₁ first rises through zero at 3.08 eV, but with an ε₂ of 9.4 that is too damped to count as a plasmon. The lowest zero that is sharp, or has little loss, is the plasmon at 15.19 eV.", "For light polarised along c, the ε₂ of the transitions between bands is already over 1 at 0.3 eV, the lowest energy that is looked at, so no onset is given. A clear window, in which it stays under 1 just above the plasmon, is looked for only where the plasmon lies under 5 eV.", "The absorption of a small sphere of it in water has no strong, clear peak between 0.5 and 5 eV, but rises to 61 μm² per μm³ by 5 eV. The sphere's plasmon needs ε₁ near −3.5 and a small ε₂.", "From 0.46 eV to 1.74 eV, ε₁ is negative for one polarisation and positive for another, and that is the widest of several such stretches. But to count as hyperbolic it has to be larger in size than ε₂ in both, and no such range is 0.05 eV wide. Within that stretch it comes nearest at 0.92 eV, where ε is 9.8 + 47i across c and −30 + 44i along c."]}, "run_times": {"this_property": ["r²SCAN single point with independent-particle optics (9 atoms, 600 k-points, 167 bands, k·p interpolation between the k-points): 2.0 min on 4 vCPUs (Intel Xeon)."]}}